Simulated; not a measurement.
{"formula": "Zn3BeTe4", "space_group": "I-42m", "property": "point defect", "of": {"defect": "F on Te's site"}, "method": {"name": "r²SCAN+rVV10 supercell at one k-point, searched from several starting structures in PBEsol, corrected for its size, and set against HSE06's band edges", "program": "VASP 6.6.1, with our DFT code for the band edges and the permittivity, and pydefect 0.10.1 for the correction"}, "notes": ["Charges from +1 to −3 were calculated, in a supercell of 48 atoms whose images lie 11.2 Å apart. There, at one mean-value k-point, away from Γ, VASP relaxed 21 defect structures with PBEsol, and then, with r²SCAN+rVV10, the best at each charge that the defect held. A relaxation stops, often at its first step in the second functional, once it is predicted to gain under 4 meV more in the first or 8 meV in the second, and that gain is counted. One that runs out of steps may have up to 50 meV left. The size correction (after Kumagai and Oba) uses a static permittivity of 9.8 to 9.9 by axis.", "F₂ is taken as no richer than at 1000 K and 1 bar, and all else is at 0 K.", "The remaining notes are on the crystal's structure and ground state.", "The gap in r²SCAN+rVV10 is typically 20 to 30% too narrow, by our tests.", "With spin–orbit coupling a gap in r²SCAN+rVV10 is usually too narrow, so it needn't be nearer the real one than the gap without."], "caution": "Some of these results are doubtful; see the notes after them.", "values": {"host_band_gap_eV": 2.78, "stable_charges": [1, -1, -2, -3], "transition_levels": [{"charges": "+1/-1", "above_valence_band_eV": 1.26, "below_conduction_band_eV": 1.53}, {"charges": "-1/-2", "above_valence_band_eV": 1.99, "below_conduction_band_eV": 0.79}, {"charges": "-2/-3", "above_valence_band_eV": 2.55, "below_conduction_band_eV": 0.24}], "formation_energy_with_fermi_level_at_valence_band_top_eV": {"+1": 1.59, "0": 3.29, "-1": 4.1, "-2": 6.09, "-3": 8.64}, "formation_energy_with_fermi_level_in_mid_gap_eV": 2.71, "growth_for_these_energies": {"favours_the_defect": "most", "chemical_potentials_from_elements_at_0_K_eV": {"F": -5.29, "Te": -0.92}, "in_equilibrium_with": ["the phases into which the crystal would decompose, in its place", "elemental Be", "solid BeTe from the Materials Project", "solid BeF₂ from the Materials Project"]}, "unpaired_electrons": {"+1": 0, "-1": 0, "-2": 1, "-3": 0}, "capture_of_a_carrier": {"charge_before": 0, "captures": "hole", "zero_phonon_line_eV": 1.7, "relaxation_energy_eV": 0.95, "mean_phonon_energy_meV": 17, "huang_rhys_factor": 56.2, "classical_barrier_to_nonradiative_capture_eV": 0.15, "emission_peak_if_radiative_eV": 0.75, "emission_width_at_300_K_eV": 0.53}}, "structure": {"cell": {"a": 5.972, "c": 11.918}, "sites": [["Zn", "2a", 0, 0, 0], ["Zn", "4d", 0, 0.5, 0.25], ["Be", "2b", 0, 0, 0.5], ["Te", "8i", 0.2368, 0.2368, 0.3802]], "relaxed_in": "r²SCAN+rVV10", "starting_structure": "a calculated one from the Alexandria database"}, "ground_state": {"method": "r²SCAN+rVV10", "program": "our DFT code", "energy_above_hull_meV_per_atom": 6, "magnetic_order": "none"}, "notes_on_the_results": {"notes": ["Aligned by the mean electrostatic potential, HSE06's valence-band top lies 0.26 eV below r²SCAN+rVV10's, and its conduction-band bottom 0.23 eV above r²SCAN+rVV10's, whose gap is 2.29 eV with the supercell's settings. These values leave out spin–orbit coupling, which narrows the ground state's gap by 0.27 eV. Unless it is said below, a deep level stays put while those edges move, so its depth changes by that edge's shift.", "The level (+1/−1) takes more than one electron at once (negative U), and there the charge 0 lies 0.45 eV higher.", "At a charge of +1, it has 1 Be at 1.46 Å, where Te had 1 Be at 2.46 Å and 3 Zn at 2.63 Å (of which 3 Zn are now 3.07 to 3.60 Å away), and lies 0.8 Å off the site. At a charge of −1, it has 1 Be at 1.47 Å and 1 Zn at 2.83 Å, where Te had 1 Be at 2.46 Å and 3 Zn at 2.63 Å (of which 2 Zn are now 2.91 to 3.01 Å away), and lies 1.1 Å off the site, and 2 Zn atoms have moved 0.8 to 0.9 Å towards the defect's site. At a charge of −2, with one unpaired electron and 61% of the atoms' spin on three Zn, it has 1 Be at 1.47 Å and 1 Zn at 2.12 Å, where Te had 1 Be at 2.46 Å and 3 Zn at 2.63 Å (of which 2 Zn are now 3.46 to 3.53 Å away), and lies 1.3 Å off the site, and one Zn atom has moved 2.3 Å towards the defect's site. At a charge of −3, it has 1 Be at 1.47 Å and 1 Zn at 2.13 Å, where Te had 1 Be at 2.46 Å and 3 Zn at 2.63 Å (of which 2 Zn are now 3.39 to 3.48 Å away), and lies 1.4 Å off the site, and one Zn atom has moved 2.3 Å towards the defect's site.", "These energies put the crystal 6 meV per atom above its competing phases of other formulas, which is within the functional's error, so it is taken as level with them, which narrows the chemical potentials' range or fixes them.", "At a charge of 0 the defect can capture a hole from the valence-band top, which frees 1.70 eV. The atoms then move, by 9.1 amu^½ Å in mass-weighted distance, and give 0.95 eV to phonons, so the emission peaks at 0.75 eV. Of that relaxation, 0.08 eV is the correction for the cell's size, mostly for the ions' polarisation beyond it. The motion and its forces are only those within the cell. By the forces that set off that motion, the phonons' mean energy is 17 meV, and so the Huang–Rhys factor is 56. That makes the band 0.30 eV wide at half its height in the cold, and 0.53 eV at 300 K. The two states' parabolas cross 0.15 eV up, which is the classical barrier to capture without light. Any error in HSE06's gap passes into these energies. This capture is at the level (+1/0), 1.70 eV above the valence-band top and 1.08 eV below the conduction-band bottom. That isn't among the levels above, since the state at a charge of 0 misses being stable by 0.45 eV where it comes nearest. In that state, with one unpaired electron and 47% of the atoms' spin on two Zn, it has 1 Be at 1.47 Å and 1 Zn at 2.71 Å, where Te had 1 Be at 2.46 Å and 3 Zn at 2.63 Å (of which 2 Zn are now 2.89 to 3.46 Å away), and lies 0.8 Å off the site. Stiff modes rule the phonons' mean energy, so the Huang–Rhys factor is a lower bound. In our tests in GaN, this method's emission peaks were 0.15 to 0.9 eV too low.", "That near the conduction-band bottom, and at so high a charge, (−2/−3) may not lie in the gap at all, given the error of the correction for the cell's size.", "The size correction reaches 2.2 eV, so the energy at a charge of −3 is less sure. Only the nearest neighbours are listed, so longer bonds may be left out. HSE06 often makes so wide a gap too narrow, by a few tenths of an eV or, in the widest, by over 2 eV, so levels may lie further from one edge or both than is given, and one just inside the true gap may be missed. The edges' error also passes into the formation energies of charged states, and of those with a shallow or localised carrier."], "on_the_method": {"known_error": "Twenty donors' levels were 0.15 eV from measured ones on average, but the seven deeper than 0.1 eV were 0.4 off and the worst 1.4; formation energies were 0.5 eV off for Schottky and Frenkel pairs, nearly all in halides, and a like calculation of neutral oxygen vacancies was 0.8 eV off."}}, "run_times": {"this_property": ["Our DFT code, r²SCAN single point, 2 runs (8 atoms): 8 s (200 k-points) and 13 s (75 k-points) on 4 vCPUs.", "Our DFT code, r²SCAN single point with band energies, 2 runs (8 atoms, 75 k-points): 8 s (bands at 25 k-points) and 21 s (bands at 49 k-points) on 4 vCPUs.", "Our DFT code, HSE06 single point with band energies (8 atoms, 75 k-points, bands at 4 k-points): 79 s on 16 vCPUs (AMD EPYC).", "Our DFT code, r²SCAN single point with band energies (8 atoms, 5×5×5 k-mesh, bands at 4 k-points): 10 s on 4 vCPUs (AMD EPYC).", "Our DFT code, r²SCAN DFPT Γ-point phonons, permittivity and Born charges with their ground state (8 atoms, 75 k-points, 7×7×7 k-mesh for the density and further k-points of its own for the field's response): 51 s on 16 vCPUs (AMD EPYC).", "pydefect, finite-size charge corrections, 26 runs: 2 to 3 s each on 4 vCPUs, summing to 55 s.", "Its runs, timed or not, include those on the perfect crystal, and any on an element, but not those behind its hull of competing phases."]}}